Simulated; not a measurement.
{"formula": "CsCuZrS3", "space_group": "Cmcm", "property": "relaxed structure and ground state", "method": {"name": "rVV10", "program": "VASP 6.6.1", "in_general": "The crystal is relaxed with density functional theory in VASP, a plane-wave PAW code, using rVV10, a nonlocal van der Waals functional, with spin. DFT starts from a learned potential's guess (PET-MAD or PET-OMat) where that lies near the starting structure, and from the starting structure too where the guess goes far. A few collinear magnetic orders are tried wherever a moment survives, and the relaxation keeps the starting symmetry unless such an order lowers it. All this is at 0 K, for perfectly ordered crystals, without zero-point energy, spin–orbit coupling or a Hubbard U. VASP gives the energies, forces and stresses, and our own optimiser moves the atoms and the cell, with the stress corrected for the finite cutoff."}, "structure": {"cell": {"a": 3.814, "b": 15.343, "c": 9.917}, "sites": [["Cs", "4c", 0, 0.2577, 0.25], ["Cu", "4c", 0, 0.5358, 0.25], ["Zr", "4a", 0, 0, 0], ["S", "4c", 0, 0.9445, 0.25], ["S", "8f", 0, 0.3869, 0.5499]], "relaxed_in": "rVV10", "starting_structure": "a calculated one from the Alexandria database", "before_relaxation": {"space_group": "Cmcm", "cell": {"a": 3.808, "b": 15.649, "c": 9.885}, "sites": [["Cs", "4c", 0, 0.2571, 0.25], ["Cu", "4c", 0, 0.532, 0.25], ["Zr", "4a", 0, 0, 0], ["S", "4c", 0, 0.9441, 0.25], ["S", "8f", 0, 0.3905, 0.5526]]}}, "values": {"volume_Å3_per_atom": 24.18, "density_g_per_cm3": 4.39, "formation_energy_eV_per_atom": -1.357, "band_gap_eV": 0.66, "least_direct_gap_eV": 0.66, "magnetic_order": "none"}, "notes_on_the_results": {"notes": ["Relaxed CsCuZrS₃: space group Cmcm, 12 atoms in the primitive cell, 24.18 Å³ per atom, 4.39 g/cm³", "Neighbours: Cs has 8 S (2 at 3.44, 4 at 3.53 and 2 at 3.57 Å). Cu has 4 S (2 at 2.31 and 2 at 2.37 Å) and 4 Zr at 3.18 Å [CuS₄ tetrahedron, angles 107 to 118°]. Zr has 6 S (2 at 2.62 and 4 at 2.63 Å) and 4 Cu at 3.18 Å [ZrS₆ octahedron, angles 87 to 93°]. S1 has 2 Cu at 2.37 Å (107° apart), 2 Zr at 2.62 Å and 2 Cs at 3.44 Å. S2 has 1 Cu at 2.31 Å, 2 Zr at 2.63 Å and 3 Cs (2 at 3.53 and 1 at 3.57 Å). The shortest Cs–Cs distance is 3.81 Å, Cu–Cu 3.81 Å, Zr–Zr 3.81 Å and Cs–Cu 3.90 Å.", "Formation energy: −1.357 eV per atom, from bcc Cs (space group Im-3m), fcc Cu (space group Fm-3m), hcp Zr (space group P6_3/mmc) and orthorhombic S₈ (space group Fddd).", "Magnetism: no moments survive from a start with parallel spins.", "Band gap (rVV10): 0.66 eV, direct, at Γ."]}, "run_times": {"this_calculation": ["The learned potential PET-MAD, first guess at the structure, which DFT may not use (12 atoms): 10 s on 4 vCPUs (Intel Xeon).", "VASP, rVV10 single point, 2 runs (12 atoms): 81 s (20 k-points, spin-polarised, light settings) and 2.0 min (80 k-points) on 16 vCPUs (AMD EPYC).", "The learned potential PET-OMat, finite-difference Hessian to precondition DFT's relaxation (12 atoms): 10 s on 4 vCPUs (AMD EPYC).", "VASP, rVV10 relaxation (12 atoms, 48 k-points, 4 steps): 4.7 min on 16 vCPUs (Intel Xeon).", "VASP, rVV10 single point with band energies (12 atoms, 80 k-points, bands at 107 k-points): 4.0 min on 16 vCPUs (AMD EPYC).", "Together these used 3.2 vCPU-hours."]}}